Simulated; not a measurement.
{"subject": "ZnO with Ta on 1.39% of the Zn sites (5.9×10²⁰ cm⁻³)", "series": ["Dopants on 1.39% of the Zn sites of ZnO (5.9×10²⁰ cm⁻³)", "Ta on Zn in ZnO"], "host": {"name": "ZnO", "space_group": "P6_3mc", "conventional_vectors_ang": {"a": [3.235, 0.0, 0.0], "b": [-1.618, 2.802, 0.0], "c": [0.0, 0.0, 5.212]}, "about": "Its lattice was relaxed beforehand in our DFT code, with r²SCAN.", "conduction_edge_at": "Γ", "valence_edge_at": "Γ"}, "cell": {"about": "One neutral dopant in a periodic cell with the undoped lattice, so the dopants form an ordered array, all of them substitutional, with no pairs, clusters or compensating defects. It doesn't show whether so much can be dissolved, or how much of it would be active in a real sample. In particular, one neutral dopant can't form a negative DX centre by taking another's electron.", "formula": "Zn71O72Ta", "nearest_dopants_apart_ang": 11.2, "vectors_ang": [[-9.706, -5.604, 0.0], [-9.706, 5.604, 0.0], [0.0, 0.0, -15.635]]}, "structure": {"method": "r²SCAN in VASP 6.6.1 (our patched build), on a k-mesh of 3×3×3, through Γ, with our own optimiser. PBEsol first relaxed 7 starts with no symmetry in a cell of 72 atoms: the dopant on its site, with its neighbours moved out or in, with a bond broken in either of two ways, and shaken. r²SCAN then relaxed the lowest few there, each with the symmetry that it nearly had, and the best once more with no symmetry and a bond stretched. That search was repeated in a cell of 32 atoms, where free electrons cost more, and its best form, if new, was tried too. The lowest, and up to five others that might be lower at this concentration, were then relaxed in this cell. A form with less symmetry is taken only if it's lower by about 0.03 eV. In r²SCAN, a dopant whose valence differs from the replaced atom's began with a moment, and unless one is given lost it, or was lower without it. A hybrid's own relaxation, which wasn't run, might trap a carrier that this leaves free.", "known_error": "The search can miss a lower form for a dopant with two or more spare electrons. ", "site": "Zn site, beside 4 O", "point_group": "3m", "keeps_the_site's_symmetry": true, "dopant's_move_ang": 0.06, "bonds_ang": ["O 1.885", "O 1.885", "O 1.885", "O 1.969", "O 2.026"], "the_replaced_atom's_bonds_ang": ["O 1.971", "O 1.971", "O 1.971", "O 1.978"], "atoms_near_the_dopant_ang": ["Ta 0.000 0.000 0.000", "O -1.629 -0.941 -0.125", "O 0.000 1.881 -0.125", "O 1.629 -0.941 -0.125", "O 0.000 0.000 -1.969", "O 0.000 0.000 2.026", "Zn -1.681 -0.971 2.696", "Zn 0.000 1.941 2.696", "Zn 1.681 -0.971 2.696", "Zn -3.356 0.039 0.131", "Zn 1.644 -2.925 0.131", "Zn -1.644 -2.925 0.131", "Zn 1.711 2.887 0.131", "Zn -1.711 2.887 0.131", "Zn 3.356 0.039 0.131", "Zn -1.435 -0.828 -3.095", "Zn 0.000 1.656 -3.095", "Zn 1.434 -0.828 -3.095", "O 0.000 -3.718 -0.570", "O 3.220 1.859 -0.570", "O -3.220 1.859 -0.570", "O -3.265 0.018 2.094", "O 1.617 -2.837 2.094", "O -1.617 -2.837 2.094", "O 1.648 2.819 2.094", "O -1.648 2.819 2.094", "O 3.265 0.018 2.094"], "other_forms": [{"energy_over_it_eV": 0.19, "site": "Zn site, beside 4 O", "point_group": "3m", "keeps_the_site's_symmetry": true, "dopant's_move_ang": 0.11, "atoms'_largest_offset_from_that_point_group_ang": 0.005, "bonds_ang": ["O 1.870", "O 1.876", "O 1.876", "O 1.877"]}], "notes": ["Another site or form lies close, and the other methods might prefer it."]}, "lattice_strain": {"method": "r²SCAN in VASP 6.6.1 (our patched build): the doped cell's stress, less the undoped cell's and corrected for the plane waves' cutoff and the forces left on its atoms, over the host's stiffness. This is the strain that would free the cell, to first order, averaged over the dopant's orientations. It includes the free carriers' own effect. The bands below are at the undoped lattice, and the gap's further change is the undoped host's under this strain, in r²SCAN.", "known_error": "Against measured lattices, for 17 dopants in Si, Ge, diamond, GaAs, GaSb and two oxides, the median error in the strain over the dopants' density was 0.25 Å³, or 9%, with every sign right, which passed our check. In those oxides, Nb's in SrTiO₃ was 1% too large, and Sn's in In₂O₃ 37% too small. It has no layered host.", "mean_linear_strain_percent": 0.314, "by_axis_percent": {"across c": -0.049, "along c": 1.04}, "linear_strain_over_the_dopants'_density_ang3": 5.34, "gap's_further_change_eV": -0.027}, "bands": {"method": "Each method is a self-consistent run in VASP 6.6.1 (our patched build) on the structure above, with a Gaussian smearing of 0.08 eV and no spin–orbit coupling. Our own script unfolds its orbitals by projecting them on the host's Bloch states. A doped cell's band edge is where most of the weight of the host's edge state has gone, so the dopant's own states may lie in the gap beyond it. Where the dopant splits degenerate states, an edge or valley is the mean of those that fold onto one k-point of the cell. Changes are from the same cell with no dopant, and an edge's own shift is against the mean potential at the cores of the host's atoms beyond the dopant's neighbours. A share on an atom is that of the weight within all the atoms' spheres. Carriers count as free where over half of their orbital (or 35%, if that gives a whole number of them) lies on the host's few states nearest the edge, or nearly all on its nearest dozen, and the edge itself holds some. Two filled orbitals that share one such state evenly count as one. The plane waves reach 430 eV, with the PAW files O_GW, Ta_pv and Zn_GW. The undoped host's Fermi surface for that many carriers comes from fine k-meshes of its primitive cell, in the same method, at 0 K, and gives the rigid bands' values. The unfolded band's shift and slope at one pair of k-points then give the values with the dopant, and those with the same carriers in a uniform background in its place. Those points lie away from the array's Bragg planes, on HSE06's surface for the nearest of 0.5, 1, 2 or 3 carriers in the cell. An ordered array also slows an orbital just by mixing in the host's states that it folds nearby, as a random alloy wouldn't. So the slope is divided by that which the same mixture of up to 14 of the nearest would have in the rigid bands. The Fermi level and the edges keep the array's repulsion between those states, except among nearly level ones, whose mean is taken. The optical mass is ne²/ε₀ωp², with ωp unscreened, so a measured plasma edge lies lower by about √ε∞. It has no enhancement by phonons. None of these functionals has the carriers' dynamical screening, which narrows a real doped crystal's gap, and only the hybrid has part of their exchange. The absorption edge is the lowest vertical transition that the carriers don't block, whether or not it's allowed, with no excitons or band tails. The band that holds no carriers is taken to shift as its edge does. Levels are from the doped cell's valence edge, and their ranges are over the k-points that were run. The dopant's own are the states with over a quarter of their weight on it, within the energies that were looked at. For these levels, an edge that isn't well defined is taken as the undoped cell's, aligned by the potential at the cores, or, in a cell with no free carriers or partly filled band, as its lowest empty level, if that is higher.", "known_error": "The masses missed our check against measured plasma energies: for 10 pairs of host and dopant, HSE06's median error was 32%, and the meta-GGAs' 19 to 34%. In HSE06, Mo in In₂O₃ got no mass, and counts as a miss. P in Ge was within 1%, Sn in In₂O₃ about 10% too light, C in GaAs 45% too heavy, and Nb in SrTiO₃ 65% too light. Two labs' masses for Al in ZnO themselves differ by a factor of 1.8. The rise of the absorption edge, or of the Fermi level over the valence edge, missed our check: for 10 donors in oxides and GaN, HSE06's was always above the measured one, by a median of 0.24 eV, or 82%, and the meta-GGAs' by 0.23 to 0.29 eV. It had the right order in 39 of the 41 pairs of one lab's samples that differ by over 0.05 eV. The gap's narrowing by carriers missed our check: for Si in β-Ga₂O₃ and Zn in GaAs, HSE06 gave only about 12% of that inferred from measurements, and the meta-GGAs about 5%. Which of a dopant's carriers are bound, and its own levels, weren't checked against measurements, and one dopant in a cell can't be a mixture of charge states. Mo on 6.25% of In₂O₃'s In sites has no free electrons here in HSE06, though measured Mo-doped films have 2 to 5×10²⁰ cm⁻³. In our tests on F in ZnO and Al in Si, a cutoff of 620 eV with finer grids moved the meta-GGAs' change of gap, Fermi level and mass by at most 1%. For Al in 54 atoms of Si, a finer k-mesh moved HSE06's by 3%, 1% and under 1%. The array's shape matters. For 147 dopants in two shapes of cell, scaled to one concentration, r²SCAN's change of gap differed by a median of 0.012 eV (28% of it), and for one in ten by over 0.04 eV, or more than its own size. Between two shapes of cell, for 120 donors and acceptors in r²SCAN, the dopant's effect on the Fermi level differed by a median of 0.006 eV (2% of its depth), and for one in ten by over 0.04 eV (9%). Its effect on the mass differed by under 4% of the mass for nine in ten.", "r²SCAN, a meta-GGA": {"k_mesh": "3×3×3, through Γ", "spin": "It was run without spin.", "outcome": "Each dopant gives 1 free electron to the host's conduction band, or 5.9×10²⁰ cm⁻³.", "undoped_gap_eV": 1.232, "conduction_edge": {"note": "It isn't well defined, since the dopant spreads its weight over levels that lie well apart.", "split_between": [{"shift_eV": -0.371, "weight_percent": 56}, {"shift_eV": 0.565, "weight_percent": 40}]}, "valence_edge": {"shift_eV": -0.021, "weight_kept_percent": 89, "on_the_dopant_percent": 0.0, "split_between": [{"shift_eV": -0.303, "weight_percent": 15}, {"shift_eV": 0.039, "weight_percent": 73}]}, "free_electrons": {"with_the_dopant": {"fermi_level_above_the_valence_edge_eV": 2.259, "absorption_edge's_rise_eV": 1.113, "optical_mass_in_electron_masses": 0.451, "unscreened_plasma_energy_eV": 1.34}, "undoped_in_a_uniform_background": {"gap_change_eV": -0.012, "fermi_level_above_the_conduction_edge_eV": 0.872, "absorption_edge's_rise_eV": 0.946, "optical_mass_in_electron_masses": 0.395, "unscreened_plasma_energy_eV": 1.43}, "undoped_with_rigid_bands": {"fermi_level_above_the_conduction_edge_eV": 0.869, "absorption_edge's_rise_eV": 0.955, "optical_mass_in_electron_masses": 0.395, "optical_mass_by_axis": {"across c": 0.401, "along c": 0.384}, "unscreened_plasma_energy_eV": 1.43, "states_at_the_fermi_level_per_eV_cm3": 1.4e+21}, "rigid_bands'_change_with_spin_orbit_coupling": {"fermi_level's_depth_eV": 0.0, "optical_mass_percent": 0}}, "band_at_the_fermi_surface": {"slope_over_the_undoped_band's": 0.88, "with_only_the_seven_nearest_put_down_to_the_array": 0.86, "with_the_array's_own_slowing": 0.68, "weight_kept_percent": 73, "on_the_dopant_percent": 0.9, "mostly_in_its_shell": "d", "on_the_replaced_atom_when_undoped_percent": 0.6}, "dopant's_own_levels": [{"shell": "d", "lies": "in the conduction band", "mean_eV": 3.85, "range_eV": [3.46, 4.2], "filled_percent": 0, "on_the_dopant_percent": 37}], "energies_looked_at_eV": [-1.1, 4.8]}, "TASK, a meta-GGA made for band gaps": {"k_mesh": "3×3×3, through Γ", "spin": "It was run without spin.", "outcome": "Each dopant gives 1 free electron to the host's conduction band, or 5.9×10²⁰ cm⁻³.", "undoped_gap_eV": 2.066, "gap_change_eV": 0.378, "conduction_edge": {"shift_eV": 0.359, "weight_kept_percent": 66, "on_the_dopant_percent": 1.1, "split_between": [{"shift_eV": -0.833, "weight_percent": 29}, {"shift_eV": 0.359, "weight_percent": 66}]}, "valence_edge": {"shift_eV": -0.019, "weight_kept_percent": 89, "on_the_dopant_percent": 0.0, "split_between": [{"shift_eV": -0.311, "weight_percent": 15}, {"shift_eV": 0.044, "weight_percent": 73}]}, "free_electrons": {"with_the_dopant": {"fermi_level_above_the_conduction_edge_eV": 0.533, "fermi_level_above_the_valence_edge_eV": 2.977, "absorption_edge's_rise_eV": 0.999, "optical_mass_in_electron_masses": 0.443, "unscreened_plasma_energy_eV": 1.35}, "undoped_in_a_uniform_background": {"gap_change_eV": -0.029, "fermi_level_above_the_conduction_edge_eV": 0.793, "absorption_edge's_rise_eV": 0.852, "optical_mass_in_electron_masses": 0.397, "unscreened_plasma_energy_eV": 1.43}, "undoped_with_rigid_bands": {"fermi_level_above_the_conduction_edge_eV": 0.789, "absorption_edge's_rise_eV": 0.877, "optical_mass_in_electron_masses": 0.398, "optical_mass_by_axis": {"across c": 0.404, "along c": 0.386}, "unscreened_plasma_energy_eV": 1.43, "states_at_the_fermi_level_per_eV_cm3": 1.4e+21}}, "band_at_the_fermi_surface": {"slope_over_the_undoped_band's": 0.9, "with_only_the_seven_nearest_put_down_to_the_array": 0.88, "with_the_array's_own_slowing": 0.74, "weight_kept_percent": 80, "on_the_dopant_percent": 0.9, "mostly_in_its_shell": "d", "on_the_replaced_atom_when_undoped_percent": 0.7}, "impurity_bands_in_the_gap": [{"mean_eV": 1.42, "range_eV": [1.25, 1.46], "filled_percent": 100, "on_the_dopant_percent": 3, "on_its_neighbours_percent": 1, "can_hold_electrons": 2}], "dopant's_own_levels": [{"shell": "d", "lies": "in the conduction band", "mean_eV": 4.31, "range_eV": [4.09, 4.85], "filled_percent": 0, "on_the_dopant_percent": 46}, {"shell": "d", "lies": "in the conduction band", "mean_eV": 5.71, "range_eV": [5.63, 5.79], "filled_percent": 0, "on_the_dopant_percent": 48}], "energies_looked_at_eV": [-1.1, 5.9]}, "LAK, a meta-GGA made for gaps and bonding": {"k_mesh": "3×3×3, through Γ", "spin": "It was run without spin.", "outcome": "Each dopant gives 1 free electron to the host's conduction band, or 5.9×10²⁰ cm⁻³.", "undoped_gap_eV": 1.463, "conduction_edge": {"note": "It isn't well defined, since the dopant spreads its weight over levels that lie well apart.", "split_between": [{"shift_eV": -0.469, "weight_percent": 47}, {"shift_eV": 0.49, "weight_percent": 49}]}, "valence_edge": {"shift_eV": -0.021, "weight_kept_percent": 89, "on_the_dopant_percent": 0.0, "split_between": [{"shift_eV": -0.301, "weight_percent": 16}, {"shift_eV": 0.038, "weight_percent": 73}]}, "free_electrons": {"with_the_dopant": {"fermi_level_above_the_valence_edge_eV": 2.452, "absorption_edge's_rise_eV": 1.075, "optical_mass_in_electron_masses": 0.449, "unscreened_plasma_energy_eV": 1.34}, "undoped_in_a_uniform_background": {"gap_change_eV": -0.004, "fermi_level_above_the_conduction_edge_eV": 0.836, "absorption_edge's_rise_eV": 0.918, "optical_mass_in_electron_masses": 0.398, "unscreened_plasma_energy_eV": 1.43}, "undoped_with_rigid_bands": {"fermi_level_above_the_conduction_edge_eV": 0.835, "absorption_edge's_rise_eV": 0.921, "optical_mass_in_electron_masses": 0.398, "optical_mass_by_axis": {"across c": 0.403, "along c": 0.388}, "unscreened_plasma_energy_eV": 1.43, "states_at_the_fermi_level_per_eV_cm3": 1.4e+21}}, "band_at_the_fermi_surface": {"slope_over_the_undoped_band's": 0.89, "with_only_the_seven_nearest_put_down_to_the_array": 0.87, "with_the_array's_own_slowing": 0.71, "weight_kept_percent": 76, "on_the_dopant_percent": 0.9, "mostly_in_its_shell": "d", "on_the_replaced_atom_when_undoped_percent": 0.7}, "impurity_bands_in_the_gap": [{"mean_eV": 1.28, "range_eV": [1.02, 1.34], "filled_percent": 100, "on_the_dopant_percent": 2, "on_its_neighbours_percent": 1, "can_hold_electrons": 2}], "dopant's_own_levels": [{"shell": "d", "lies": "in the conduction band", "mean_eV": 4.04, "range_eV": [3.67, 4.4], "filled_percent": 0, "on_the_dopant_percent": 39}], "energies_looked_at_eV": [-1.1, 5.0]}, "no_result": {"HSE06": "It wasn't run in this cell."}, "agreement": "The methods agree on the number of free carriers. Against the rigid bands', the optical mass rises in r²SCAN, TASK and LAK."}, "run_times": ["PBEsol relaxation of a doped cell in VASP, 8 runs (72 atoms): 433 to 2,161 s each on 16 vCPUs (AMD EPYC).", "r²SCAN relaxation of a doped cell in VASP, 19 runs (32 to 144 atoms): 320 to 19,134 s each on 32 vCPUs (AMD EPYC, Intel Xeon).", "PBEsol relaxation of a doped cell in VASP, 8 runs (32 atoms): 63 to 728 s each on 8 vCPUs (AMD EPYC, Intel Xeon).", "r²SCAN relaxation of a doped cell in VASP, 4 runs (32 atoms): 1,365 to 2,776 s each on 16 vCPUs (AMD EPYC, Intel Xeon).", "r²SCAN bands of the doped cell in VASP (144 atoms): 3,133 s on 32 vCPUs (AMD EPYC).", "r²SCAN bands of the undoped cell in VASP (144 atoms): 1,694 s on 32 vCPUs (AMD EPYC).", "r²SCAN bands of the undoped cell with carriers in a uniform background in VASP (144 atoms): 1,873 s on 32 vCPUs (Intel Xeon).", "TASK bands of the doped cell in VASP (144 atoms): 5,258 s on 32 vCPUs (AMD EPYC).", "TASK bands of the undoped cell in VASP (144 atoms): 2,910 s on 32 vCPUs (Intel Xeon).", "TASK bands of the undoped cell with carriers in a uniform background in VASP (144 atoms): 2,340 s on 32 vCPUs (AMD EPYC).", "LAK bands of the doped cell in VASP (144 atoms): 3,243 s on 32 vCPUs (AMD EPYC).", "LAK bands of the undoped cell in VASP (144 atoms): 3,335 s on 32 vCPUs (AMD EPYC).", "LAK bands of the undoped cell with carriers in a uniform background in VASP (144 atoms): 2,055 s on 32 vCPUs (AMD EPYC).", "r²SCAN stress of the doped cell in VASP (144 atoms): 5,394 s on 32 vCPUs (AMD EPYC).", "r²SCAN stress of the undoped cell in VASP (144 atoms): 1,878 s on 32 vCPUs (Intel Xeon)."]}